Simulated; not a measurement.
{"formula": "Sr2ScPt4Sn3", "space_group": "P-4m2", "property": "electric field gradients and quadrupole couplings", "method": {"name": "r²SCAN", "program": "dft", "known_error": "These runs use's own PAW data, which differ from the ground state's."}, "notes": ["The gradients are for atoms at rest. Vzz is the tensor's principal value of largest size. A coupling is the size of eQVzz/h, for the isotope's tabulated quadrupole moment Q (Stone, IAEA, INDC(NDS)-0833, 2021). A site's number counts its element's sites in the structure's order.", "Spin–orbit coupling is left out, which can move the gradients at and beside Pt and Sn. In our tests it moved some heavy elements' by next to nothing, and Bi's in Bi₂Se₃ by over half."], "caution": "Some of these results are doubtful; see the notes after them.", "values": {"sites": {"Sr": {"Vzz_1e21_V_per_m2": 1.99, "asymmetry": 0.11, "isotope": "87Sr", "quadrupole_coupling_size_MHz": 14.7, "highest_NQR_line_MHz": 2.45}, "Sc": {"Vzz_1e21_V_per_m2": 2.96, "asymmetry": 0.0, "isotope": "45Sc", "quadrupole_coupling_size_MHz": 15.7, "highest_NQR_line_MHz": 3.37}, "Pt1": {"Vzz_1e21_V_per_m2": 8.09, "asymmetry": 0.0, "Vzz_axis": "along c"}, "Pt2": {"Vzz_1e21_V_per_m2": 5.69, "asymmetry": 0.0, "Vzz_axis": "along c"}, "Pt3": {"Vzz_1e21_V_per_m2": 33.1, "asymmetry": 0.44, "Vzz_axis": "at right angles to c"}, "Sn1": {"Vzz_1e21_V_per_m2": 4.08, "asymmetry": 0.0}, "Sn2": {"Vzz_1e21_V_per_m2": -3.8, "asymmetry": 0.48}}}, "structure": {"cell": {"a": 4.577, "c": 11.021}, "sites": [["Sr", "2g", 0, 0.5, 0.262], ["Sc", "1a", 0, 0, 0], ["Pt", "1c", 0.5, 0.5, 0.5], ["Pt", "1d", 0, 0, 0.5], ["Pt", "2g", 0, 0.5, 0.8651], ["Sn", "1b", 0.5, 0.5, 0], ["Sn", "2g", 0, 0.5, 0.6253]], "relaxed_in": "r²SCAN", "starting_structure": "a calculated one from the Alexandria database"}, "ground_state": {"method": "r²SCAN", "program": "dft", "energy_above_hull_meV_per_atom": 46, "magnetic_order": "none"}, "notes_on_the_results": {"notes": ["By Löwdin's projections in the DFT code, Pt1's d orbitals hold 9.13 electrons, and dxy + dx²−y² − (dxz + dyz)/2 − dz² is −0.03, with z along the axis of Vzz; Pt2's d orbitals hold 9.13 electrons, and dxy + dx²−y² − (dxz + dyz)/2 − dz² is −0.02, with z along the axis of Vzz; Pt3's d orbitals hold 9.09 electrons, and dxy + dx²−y² − (dxz + dyz)/2 − dz² is −0.01, with z along the axis of Vzz. These counts move charge from anions to cations, so they compare only between sites with like neighbours, and to about 0.03 electron. A positive imbalance makes Vzz more positive, but uneven p orbitals, which aren't counted, often outweigh it.", "The gradient at Pt1, Pt2 and Pt3 is what is left of large parts that cancel.", "At Sr, Sc, Sn1 and Sn2, a coarser mesh of k-points may change the gradient by up to a quarter, or by 0.04 × 10²¹ V/m² where it is small.", "We haven't compared a gradient at Pt1, Pt2 and Pt3 with measurement, so the known error doesn't cover it."]}, "run_times": {"this_property": ["r²SCAN single point with electric field gradients (10 atoms, 1,620 k-points): 2.9 min on 4 vCPUs (Intel Xeon).", "r²SCAN single point with electric field gradients on a coarser k-mesh as a check (10 atoms, 784 k-points): 1.7 min on 4 vCPUs (Intel Xeon).", "r²SCAN single point (10 atoms, 384 k-points): 53 s on 4 vCPUs (AMD EPYC).", "Together these used 22 vCPU-minutes."]}}